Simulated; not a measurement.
{"title": "The residual resistivity of amorphous W45Si30C25", "composition, at.%": {"W": 45.0, "Si": 30.0, "C": 25.0}, "series": ["The residual resistivity of amorphous W–Si–C with W:Si about 3:2", "The residual resistivity of amorphous W–Si–C with about 25 at.% C"], "method": "The Kubo–Greenwood formula, summed by our own script on the levels and velocities of plane-wave PAW DFT in VASP 6.6.1, in r²SCAN, PBEsol and LDA, all on structures that PBEsol relaxed at 520 eV on 2×2×2 k-points. Each method has one self-consistent run on each cell, on 8 other inequivalent k-points, at 400 eV, with a Gaussian smearing of 0.1 eV and the PBE PAW datasets C, Si and W. The runs have no spin, and no moments were tried. A periodic cell conducts perfectly by itself, so each one's conductivity, as a mean over directions, was summed with an added scattering rate η of 0.1 to 0.5 eV (a Lorentzian's half width), and fitted to 1/(ρ + aη) + cη. The result is the cells' mean ρ, and the extrapolation is our own. The atoms are at rest, so it leaves out phonons, as well as grain boundaries, surfaces, spin–orbit coupling and localisation beyond the cell.", "structures found by": "Three glasses of 140 atoms in a cube were quenched on the learned potential PET-MAD-XS, which has no spin, with every mass set to 40 u. Each random packing was held at 4200 K for 4 ps, cooled to 1260 K at a fixed volume, in 20 ps, and then further at zero pressure. The learned potential PET-MAD relaxed its atoms, and PBEsol then relaxed those and its volume. That is a far faster quench than any real one, and a deposited film may be less dense, differently ordered, partly crystalline or of several phases.", "our tests": "We haven't tested the size of the glass's cell, or the speed of its quench.", "lab check": "This method missed its lab check on glasses. r²SCAN (or PBEsol, for one with moments) was off by a factor of 1.5 on average, where our limit for passing is 1.35, against the measured resistivities of 14 amorphous alloys of transition metals with Si, Al or N. It was too low for 12 of them, and sevenfold too low for the richest in Si. It also put two of Ti with Si in the wrong order, among three pairs that differ only in composition. All were of two elements, only one had N, and none had Cu, Ru, Rh, Ir, B, C, O or two transition metals.", "doubts": ["Some of these results are doubtful; see the notes after them."], "results": {"r²SCAN": {"the residual resistivity, in µΩ·cm": 234, "the same from each cell alone, µΩ·cm": [222, 256, 224], "the same from η of 0.2 to 0.6 eV, µΩ·cm": 227, "states at the Fermi level, per eV and atom": 0.36}, "PBEsol": {"the residual resistivity, in µΩ·cm": 220, "the same from each cell alone, µΩ·cm": [212, 239, 210], "the same from η of 0.2 to 0.6 eV, µΩ·cm": 214, "states at the Fermi level, per eV and atom": 0.39}, "LDA": {"the residual resistivity, in µΩ·cm": 219, "the same from each cell alone, µΩ·cm": [211, 239, 208], "the same from η of 0.2 to 0.6 eV, µΩ·cm": 213, "states at the Fermi level, per eV and atom": 0.39}}, "the methods' range, as % of their mean": 7, "each element's rough share of the states at the Fermi level within the atoms' spheres, in r²SCAN, %": {"W": 87, "Si": 7, "C": 6}, "the relaxed cells, in PBEsol": {"density, g/cm³": 12.2, "shortest and typical distance from an atom of the first element to the nearest of the second, Å": {"C–C": [1.42, 2.77], "C–Si": [1.82, 2.19], "C–W": [1.97, 2.07], "Si–Si": [2.3, 2.49], "Si–W": [2.37, 2.51], "W–W": [2.55, 2.77]}}, "the first cell": {"vectors, Å": [[12.155, 0.0, 0.0], [0.0, 12.155, 0.0], [0.0, 0.0, 12.155]], "atoms, Å": [["C", 11.89, 3.66, 2.26], ["C", 9.51, 11.99, 0.47], ["C", 7.8, 10.83, 10.91], ["C", 4.51, 3.99, 4.33], ["C", 9.59, 9.09, 0.61], ["C", 4.46, 5.94, 11.35], ["C", 6.65, 4.23, 11.2], ["C", 7.77, 7.75, 10.5], ["C", 9.85, 3.27, 0.32], ["C", 1.58, 0.81, 11.83], ["C", 4.5, 1.46, 3.03], ["C", 7.48, 2.14, 0.67], ["C", 0.8, 1.64, 0.55], ["C", 0.62, 1.84, 9.47], ["C", 1.58, 1.47, 3.8], ["C", 1.87, 5.39, 11.8], ["C", 0.28, 8.9, 8.45], ["C", 5.54, 3.36, 11.08], ["C", 7.13, 10.66, 1.59], ["C", 2.66, 10.77, 4.62], ["C", 9.18, 4.99, 3.23], ["C", 11.79, 7.38, 11.98], ["C", 10.45, 2.64, 7.57], ["C", 6.08, 11.01, 4.0], ["C", 8.34, 11.21, 5.74], ["C", 5.48, 9.23, 6.41], ["C", 11.98, 4.77, 4.86], ["C", 10.01, 7.89, 5.62], ["C", 7.93, 8.01, 7.69], ["C", 11.48, 10.38, 11.0], ["C", 2.13, 5.17, 2.57], ["C", 2.7, 11.71, 7.43], ["C", 2.64, 6.86, 5.19], ["C", 3.15, 2.7, 0.55], ["C", 0.04, 10.03, 5.69], ["Si", 9.33, 6.36, 1.04], ["Si", 2.82, 10.88, 2.68], ["Si", 9.63, 4.3, 10.74], ["Si", 10.42, 1.97, 11.25], ["Si", 7.31, 2.3, 10.94], ["Si", 2.32, 1.89, 10.34], ["Si", 5.24, 7.28, 3.95], ["Si", 2.07, 8.36, 8.39], ["Si", 10.37, 0.47, 3.79], ["Si", 8.2, 2.36, 4.29], ["Si", 4.63, 5.45, 9.35], ["Si", 4.37, 7.83, 8.84], ["Si", 1.2, 8.79, 2.75], ["Si", 3.28, 11.96, 9.2], ["Si", 9.14, 8.13, 2.71], ["Si", 0.24, 3.09, 10.89], ["Si", 5.55, 10.12, 9.37], ["Si", 1.69, 6.46, 6.94], ["Si", 6.13, 4.43, 3.36], ["Si", 5.71, 5.53, 6.86], ["Si", 6.73, 2.72, 8.09], ["Si", 9.03, 11.73, 8.09], ["Si", 11.83, 11.04, 2.47], ["Si", 5.91, 7.49, 1.34], ["Si", 3.37, 12.1, 5.78], ["Si", 4.77, 9.62, 0.36], ["Si", 2.38, 8.73, 0.26], ["Si", 8.6, 9.75, 4.49], ["Si", 7.57, 5.38, 5.29], ["Si", 0.67, 1.62, 5.69], ["Si", 1.77, 4.72, 9.11], ["Si", 11.32, 7.06, 2.34], ["Si", 3.84, 3.08, 7.38], ["Si", 8.18, 4.77, 8.82], ["Si", 10.42, 1.83, 5.82], ["Si", 2.04, 11.17, 0.13], ["Si", 4.9, 11.94, 11.08], ["Si", 5.46, 0.69, 7.45], ["Si", 10.92, 6.85, 8.96], ["Si", 11.57, 5.42, 6.67], ["Si", 11.01, 4.62, 0.91], ["Si", 3.74, 6.15, 2.02], ["W", 3.77, 9.95, 7.51], ["W", 9.36, 10.55, 2.0], ["W", 3.34, 2.32, 4.83], ["W", 8.33, 4.02, 1.56], ["W", 7.46, 0.01, 0.32], ["W", 5.03, 1.88, 0.39], ["W", 6.74, 9.25, 2.99], ["W", 11.79, 8.04, 6.69], ["W", 1.89, 1.41, 7.82], ["W", 0.5, 8.56, 10.49], ["W", 3.74, 8.58, 2.41], ["W", 7.03, 0.15, 9.54], ["W", 3.49, 5.0, 5.74], ["W", 5.5, 0.63, 4.86], ["W", 2.63, 6.81, 10.47], ["W", 3.88, 3.62, 2.36], ["W", 4.23, 7.55, 6.3], ["W", 10.45, 3.42, 3.79], ["W", 6.47, 2.13, 2.51], ["W", 10.78, 10.01, 8.94], ["W", 1.43, 3.79, 0.96], ["W", 9.15, 9.35, 6.81], ["W", 7.81, 12.03, 3.64], ["W", 6.68, 10.67, 7.15], ["W", 11.73, 9.19, 0.83], ["W", 2.65, 1.07, 1.78], ["W", 5.57, 7.64, 10.98], ["W", 1.4, 3.91, 6.69], ["W", 11.32, 4.04, 8.74], ["W", 6.77, 6.77, 8.74], ["W", 10.58, 11.53, 6.05], ["W", 1.35, 6.72, 1.17], ["W", 0.99, 6.45, 4.04], ["W", 0.02, 1.56, 2.43], ["W", 7.76, 5.88, 11.33], ["W", 11.12, 9.06, 4.15], ["W", 4.68, 1.93, 9.51], ["W", 9.86, 7.91, 11.15], ["W", 5.67, 5.01, 0.82], ["W", 0.68, 11.8, 10.05], ["W", 7.6, 9.19, 0.07], ["W", 0.87, 11.62, 4.45], ["W", 3.49, 4.08, 11.12], ["W", 7.85, 1.0, 6.4], ["W", 1.23, 3.65, 3.8], ["W", 8.0, 9.48, 9.39], ["W", 9.69, 11.85, 10.48], ["W", 11.56, 12.03, 0.24], ["W", 12.09, 5.69, 10.9], ["W", 8.99, 3.68, 6.49], ["W", 4.52, 9.94, 4.71], ["W", 11.34, 0.83, 8.19], ["W", 6.06, 3.3, 5.67], ["W", 9.32, 1.48, 1.77], ["W", 3.28, 9.86, 10.47], ["W", 5.24, 11.64, 2.16], ["W", 7.52, 6.37, 3.03], ["W", 6.95, 7.78, 5.81], ["W", 0.84, 10.7, 7.43], ["W", 9.0, 2.25, 9.09], ["W", 10.34, 6.15, 4.5], ["W", 9.27, 6.45, 7.06], ["W", 1.88, 8.86, 5.19]]}, "notes_on_the_results": {"doubts": ["Up to 6 of a cell's light atoms ended within 1.6 Å of another, and so are bonded to each other.", "A relaxation stopped early, with forces of up to 0.16 eV/Å and pressures of up to 0.1 GPa."]}, "run_times": ["melting and quenching, on the learned potential PET-MAD-XS, 3 runs (140 atoms): 1,167 to 1,180 s each on 4 vCPUs (AMD EPYC).", "relaxations with the learned potential PET-MAD, and not DFT, 3 runs (140 atoms): 29 to 68 s each on 4 vCPUs (AMD EPYC).", "PBEsol relaxation, in VASP, 9 runs (140 atoms): 349 to 2,040 s each on 32 vCPUs (AMD EPYC, Intel Xeon).", "r²SCAN single point with optical matrix elements, in VASP, 3 runs (140 atoms): 608 to 721 s each on 32 vCPUs (AMD EPYC, Intel Xeon).", "PBEsol single point with optical matrix elements, in VASP, 3 runs (140 atoms): 356 to 629 s each on 32 vCPUs (AMD EPYC, Intel Xeon).", "LDA single point with optical matrix elements, in VASP, 3 runs (140 atoms): 487 to 805 s each on 32 vCPUs (AMD EPYC, Intel Xeon)."]}